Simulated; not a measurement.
{"material": "amorphous SiO₂/largely crystalline HfO₂ with an oxide layer of 75% V and 25% Ge", "family": "dipole layers between amorphous silica and largely crystalline hafnia", "design": {"dopant": "Ge", "codopant": "V", "share": 75}, "added_cations_1e14_per_cm2": {"Ge": 1.81, "V": 5.44}, "method": "Learned potentials made this structure. NEP89 quenched the two films, and PET-MAD relaxed them, and then, with every mass set to 25 u, melted the middle of the stack at 5000 K, held it at 3200 K for 4.5 ps, cooled it to 1400 K in 9 ps and then to 100 K, and relaxed it. r²SCAN at 500 eV (PAW, Γ point, dipole correction) then relaxed it for up to 12 steps, towards 0.12 eV/Å. Atoms tagged 0 stayed where the potentials put them, and those tagged 2 moved as one body. The undoped stacks' and crystalline oxides' values were calculated beforehand in the DFT code, with the same PAW files. A threshold shift is the vacuum step of a blank, which is the same stack with a layer of HfO₂, less this stack's.", "check_against_measurements": "This method missed its check: for six elements, differences between mean shifts were 0.32 V off, where 0.25 was allowed and predicting no change gives 0.44. That supports a large change's direction, and not its size. The other quantities are unchecked. No measured shift was compared for Ge. No measured shift was compared for V.", "limits": "There is no silicon channel, gate metal or fixed charge, and the layer was put at the interface by hand. The potentials have no explicit long-range electrostatics. PET-MAD's energies favour large dipoles more than r²SCAN's do, so it probably exaggerates differences between layers. The slab's free faces can set its gap. The melt's height is fixed by an assumed volume for each oxide, which the added thickness mostly repeats.", "note": "This is one small glass. Its step scatters from glass to glass by 0.6 to 1.2 V, depending on the layer, so only the mean of many is a prediction. A state's shares are as the DFT code divides it among the atoms, and another division would give other shares.", "zero_of_the_shifts": "The blank only adds HfO₂ to HfO₂, which should shift nothing, yet its vacuum step lies 0.26 ± 0.05 V from that of the stack with no layer, for an unknown cause. So the zero of these shifts is unsure by about that much, and those from the blank were mostly more negative than the measured ones.", "threshold_shift_of_all_cells_V": {"mean": -0.283, "standard_error": 0.065, "cells": 126, "mean_from_the_stack_with_no_layer": -0.012}, "r2SCAN": {"vacuum_step_hafnia_less_silica_eV": -2.004, "slab_gap_eV": 2.717, "highest_filled_state_shares": {"O": 0.95, "Si": 0.0, "Hf": 0.04, "V": 0.0, "Ge": 0.0}, "lowest_empty_state_shares": {"O": 0.26, "Si": 0.0, "Hf": 0.03, "V": 0.71, "Ge": 0.0}, "threshold_shift_V": 0.412, "largest_force_left_eV_per_angstrom": 0.087, "dopants": {"Ge": {"effective_coordination_number": 3.94, "oxygen_bond_angstrom": 1.764, "share_of_its_oxygens_on_Si": 0.0, "share_of_its_oxygens_on_Hf": 0.57}, "V": {"effective_coordination_number": 3.91, "oxygen_bond_angstrom": 1.725, "share_of_its_oxygens_on_Si": 0.09, "share_of_its_oxygens_on_Hf": 0.61}}, "Si_O_Si_bridges": 47, "oxygens_on_one_Si": 2, "O_O_bonds": 0}, "structure_from_the_learned_potentials": {"cell_angstrom": [10.5, 10.5, 30.0], "elements": "O O O Si O O Si O O Si Si Si O O Si Si O Si O Si O Si Si Si O O Si O Si O O O Si Si O O Si O O Si O O Si O O O O O O O O O O Si O Si Si O O Si O O O O O O O O Si O O O O O O O Hf Hf Hf Hf Hf Hf O Hf O Hf O O O O Hf O Hf O O O Hf O O Hf O O O O O O Hf Hf O O O O Hf Hf O O O O O O O O O O Hf O O O O O Hf Hf Hf Hf O Hf O Hf O O O O O Hf O V O O Ge O V O O O V O O O O O V V V O O O O O Ge O O", "tags": "100100001000001110111101111100100010100001000010111100110001100001110101211222212111111212221122221122111111212121212111212221212211222212121221111111111111111111111111111", "positions_angstrom": [[1.415, 10.115, 12.722], [1.394, 6.51, 7.566], [8.62, 4.161, 5.309], [0.536, 6.623, 11.238], [8.257, 10.079, 8.849], [5.277, 7.773, 5.781], [3.845, 8.242, 6.349], [9.301, 0.424, 6.747], [4.978, 8.293, 10.307], [4.896, 7.31, 9.06], [1.675, 0.043, 8.935], [8.517, 4.153, 8.437], [9.757, 8.275, 7.48], [2.667, 0.768, 7.898], [8.208, 10.366, 10.49], [7.031, 2.551, 11.21], [5.656, 2.363, 12.085], [6.628, 7.547, 6.635], [4.255, 5.937, 9.67], [2.718, 0.138, 11.937], [4.096, 1.969, 10.03], [6.103, 6.608, 12.753], [4.367, 3.67, 6.352], [5.466, 9.109, 11.608], [9.54, 9.764, 11.222], [9.971, 5.454, 11.653], [8.414, 5.175, 11.312], [0.32, 7.803, 12.322], [2.022, 5.938, 6.184], [6.277, 7.185, 8.202], [6.775, 9.87, 11.063], [3.202, 4.806, 6.217], [3.911, 0.792, 6.887], [8.727, 9.536, 7.398], [6.484, 2.792, 9.679], [3.847, 7.892, 7.953], [10.473, 9.372, 12.522], [3.892, 2.138, 5.929], [4.679, 3.568, 7.941], [0.535, 7.675, 8.287], [0.061, 2.708, 6.478], [9.332, 5.537, 14.524], [7.195, 4.681, 5.98], [7.486, 8.92, 6.567], [1.434, 8.998, 8.531], [0.747, 5.16, 5.467], [1.572, 3.37, 16.001], [3.81, 9.864, 6.106], [0.116, 7.109, 9.747], [8.146, 1.404, 11.018], [5.984, 8.213, 12.858], [3.049, 1.663, 12.392], [7.202, 4.192, 7.517], [10.064, 4.243, 6.129], [3.239, 1.378, 17.23], [3.608, 5.598, 11.139], [5.148, 2.332, 8.87], [7.341, 6.294, 5.918], [0.371, 0.977, 8.734], [4.111, 2.537, 11.55], [2.261, 0.04, 10.402], [2.702, 7.331, 5.594], [9.688, 4.899, 7.58], [8.979, 2.593, 8.554], [5.714, 4.137, 5.502], [2.094, 6.167, 11.254], [3.55, 4.027, 11.441], [8.289, 5.032, 9.727], [9.943, 1.676, 7.602], [4.658, 6.154, 12.22], [5.21, 1.019, 7.883], [4.153, 9.896, 12.133], [9.986, 0.822, 24.691], [6.418, 4.368, 18.462], [9.882, 9.554, 21.016], [1.236, 3.215, 22.675], [2.989, 4.633, 23.156], [1.236, 1.97, 24.263], [8.242, 7.215, 24.266], [3.178, 10.476, 18.95], [6.488, 4.634, 23.156], [8.229, 8.105, 20.613], [9.675, 9.694, 13.889], [1.142, 2.952, 20.54], [8.787, 8.022, 15.747], [6.523, 0.281, 19.454], [6.483, 7.095, 20.994], [8.248, 8.464, 22.683], [8.824, 3.902, 18.864], [1.238, 5.743, 22.876], [9.989, 9.879, 23.169], [1.24, 8.464, 22.683], [9.864, 0.15, 19.206], [1.215, 4.428, 19.15], [9.992, 8.511, 24.645], [2.988, 8.513, 24.639], [8.237, 1.968, 24.261], [2.986, 3.265, 24.631], [2.918, 7.014, 20.651], [8.324, 2.885, 20.548], [9.987, 3.264, 24.636], [4.737, 0.494, 22.872], [8.275, 0.092, 16.082], [2.788, 9.163, 17.441], [6.497, 1.886, 20.782], [3.142, 9.521, 20.973], [4.733, 8.084, 20.613], [4.491, 2.764, 20.592], [4.739, 5.747, 22.868], [9.544, 2.666, 16.513], [6.485, 3.264, 24.627], [10.0, 1.712, 20.678], [2.986, 9.881, 23.165], [9.984, 5.568, 19.152], [2.992, 6.07, 24.684], [6.564, 4.452, 20.961], [8.24, 0.491, 22.877], [9.947, 4.315, 21.052], [8.143, 1.5, 18.827], [2.932, 5.727, 17.15], [2.987, 0.824, 24.687], [0.671, 1.691, 18.377], [1.235, 0.492, 22.878], [4.735, 3.221, 22.672], [6.487, 9.882, 23.164], [8.0, 6.45, 19.2], [6.489, 6.071, 24.683], [1.298, 7.163, 18.722], [8.243, 3.215, 22.675], [8.24, 5.744, 22.872], [7.729, 3.153, 17.23], [1.259, 8.275, 20.614], [4.736, 1.97, 24.257], [4.74, 7.217, 24.262], [9.988, 6.069, 24.688], [9.989, 4.63, 23.16], [6.511, 9.626, 21.087], [1.239, 7.216, 24.267], [6.396, 5.82, 14.129], [6.49, 8.513, 24.636], [10.06, 5.79, 17.216], [4.738, 8.469, 22.68], [6.485, 0.824, 24.685], [2.93, 5.55, 19.176], [4.948, 9.35, 19.043], [6.481, 5.615, 19.593], [3.037, 4.293, 21.006], [7.384, 6.335, 11.772], [1.316, 8.3, 17.298], [10.045, 7.068, 20.593], [7.692, 4.911, 14.915], [8.137, 9.451, 19.101], [2.791, 5.316, 14.446], [0.974, 7.552, 15.724], [0.589, 2.054, 16.654], [4.333, 3.592, 16.055], [1.254, 9.884, 19.431], [7.616, 5.191, 16.534], [4.778, 1.324, 19.146], [6.074, 1.937, 17.116], [9.489, 9.676, 15.676], [4.464, 2.51, 17.41], [2.846, 4.597, 15.849], [7.515, 3.263, 15.016], [7.836, 3.781, 11.915], [2.743, 1.713, 20.484], [10.33, 9.338, 17.434], [4.901, 6.353, 19.256], [9.917, 6.672, 15.753], [3.996, 3.676, 18.761], [0.484, 0.634, 15.784]]}, "structure_after_r2SCAN": {"cell_angstrom": [10.5, 10.5, 30.0], "elements": "O O O Si O O Si O O Si Si Si O O Si Si O Si O Si O Si Si Si O O Si O Si O O O Si Si O O Si O O Si O O Si O O O O O O O O O O Si O Si Si O O Si O O O O O O O O Si O O O O O O O Hf Hf Hf Hf Hf Hf O Hf O Hf O O O O Hf O Hf O O O Hf O O Hf O O O O O O Hf Hf O O O O Hf Hf O O O O O O O O O O Hf O O O O O Hf Hf Hf Hf O Hf O Hf O O O O O Hf O V O O Ge O V O O O V O O O O O V V V O O O O O Ge O O", "tags": "100100001000001110111101111100100010100001000010111100110001100001110101211222212111111212221122221122111111212121212111212221212211222212121221111111111111111111111111111", "positions_angstrom": [[1.417, 10.077, 12.736], [1.394, 6.51, 7.566], [8.62, 4.161, 5.309], [0.526, 6.579, 11.208], [8.257, 10.079, 8.849], [5.277, 7.773, 5.781], [3.845, 8.242, 6.349], [9.301, 0.424, 6.747], [5.01, 8.282, 10.312], [4.896, 7.31, 9.06], [1.675, 0.043, 8.935], [8.517, 4.153, 8.437], [9.757, 8.275, 7.48], [2.667, 0.768, 7.898], [8.225, 10.343, 10.488], [7.034, 2.514, 11.207], [5.662, 2.307, 12.082], [6.628, 7.547, 6.635], [4.264, 5.932, 9.667], [2.716, 0.116, 11.94], [4.094, 1.956, 10.025], [6.06, 6.576, 12.772], [4.367, 3.67, 6.352], [5.484, 9.087, 11.623], [9.574, 9.745, 11.195], [9.953, 5.43, 11.655], [8.395, 5.144, 11.327], [0.35, 7.762, 12.292], [2.022, 5.938, 6.184], [6.277, 7.185, 8.202], [6.812, 9.831, 11.1], [3.202, 4.806, 6.217], [3.911, 0.792, 6.887], [8.727, 9.536, 7.398], [6.485, 2.778, 9.684], [3.847, 7.892, 7.953], [10.487, 9.322, 12.494], [3.892, 2.138, 5.929], [4.679, 3.568, 7.941], [0.535, 7.675, 8.287], [0.061, 2.708, 6.478], [9.138, 5.323, 14.531], [7.195, 4.681, 5.98], [7.486, 8.92, 6.567], [1.434, 8.998, 8.531], [0.747, 5.16, 5.467], [1.482, 3.086, 15.996], [3.81, 9.864, 6.106], [0.099, 7.086, 9.732], [8.157, 1.379, 11.016], [5.976, 8.184, 12.884], [3.051, 1.641, 12.394], [7.202, 4.192, 7.517], [10.064, 4.243, 6.129], [3.104, 1.074, 17.221], [3.603, 5.575, 11.121], [5.148, 2.332, 8.87], [7.341, 6.294, 5.918], [0.371, 0.977, 8.734], [4.12, 2.505, 11.548], [2.239, 0.032, 10.413], [2.702, 7.331, 5.594], [9.688, 4.899, 7.58], [8.979, 2.593, 8.554], [5.714, 4.137, 5.502], [2.073, 6.097, 11.21], [3.6, 4.008, 11.448], [8.268, 5.016, 9.738], [9.943, 1.676, 7.602], [4.606, 6.181, 12.221], [5.21, 1.019, 7.883], [4.154, 9.871, 12.117], [9.84, 0.427, 24.684], [6.281, 3.998, 18.478], [9.732, 9.186, 21.001], [1.091, 2.82, 22.668], [2.843, 4.238, 23.149], [1.091, 1.575, 24.256], [8.096, 6.82, 24.259], [3.038, 10.165, 18.941], [6.343, 4.239, 23.149], [8.075, 7.745, 20.606], [9.628, 9.565, 13.846], [1.007, 2.614, 20.524], [8.66, 7.857, 15.672], [6.387, -0.068, 19.448], [6.324, 6.718, 20.999], [8.102, 8.069, 22.676], [8.682, 3.571, 18.834], [1.092, 5.348, 22.869], [9.843, 9.484, 23.162], [1.094, 8.069, 22.676], [9.723, -0.189, 19.183], [1.07, 4.116, 19.138], [9.846, 8.116, 24.638], [2.842, 8.118, 24.632], [8.092, 1.573, 24.254], [2.84, 2.87, 24.624], [2.768, 6.658, 20.622], [8.194, 2.53, 20.516], [9.841, 2.869, 24.629], [4.591, 0.099, 22.865], [8.2, -0.054, 16.012], [2.637, 8.874, 17.438], [6.375, 1.514, 20.779], [2.993, 9.156, 20.973], [4.583, 7.73, 20.603], [4.37, 2.433, 20.568], [4.594, 5.352, 22.861], [9.433, 2.436, 16.498], [6.34, 2.869, 24.62], [9.868, 1.363, 20.654], [2.84, 9.486, 23.158], [9.828, 5.233, 19.122], [2.847, 5.675, 24.677], [6.368, 4.079, 20.962], [8.094, 0.096, 22.87], [9.802, 3.946, 21.039], [8.006, 1.16, 18.807], [2.792, 5.436, 17.123], [2.842, 0.429, 24.68], [0.541, 1.388, 18.348], [1.09, 0.097, 22.871], [4.589, 2.826, 22.666], [6.342, 9.487, 23.157], [7.832, 6.093, 19.207], [6.344, 5.676, 24.676], [1.145, 6.873, 18.697], [8.098, 2.82, 22.668], [8.094, 5.349, 22.865], [7.584, 2.851, 17.164], [1.109, 7.937, 20.595], [4.59, 1.575, 24.25], [4.595, 6.822, 24.255], [9.843, 5.674, 24.681], [9.844, 4.235, 23.154], [6.37, 9.248, 21.074], [1.094, 6.821, 24.26], [6.287, 5.739, 14.143], [6.345, 8.118, 24.629], [9.826, 5.611, 17.215], [4.593, 8.074, 22.673], [6.34, 0.429, 24.678], [2.792, 5.209, 19.141], [4.798, 9.027, 19.056], [6.322, 5.262, 19.6], [2.89, 3.929, 20.996], [7.354, 6.286, 11.816], [1.168, 8.011, 17.282], [9.896, 6.708, 20.576], [7.502, 4.709, 14.919], [8.002, 9.101, 19.095], [2.712, 5.031, 14.411], [0.836, 7.275, 15.704], [0.469, 1.792, 16.64], [4.22, 3.303, 16.061], [1.114, 9.573, 19.447], [7.426, 4.936, 16.547], [4.66, 1.01, 19.115], [5.952, 1.615, 17.085], [9.4, 9.503, 15.618], [4.345, 2.184, 17.39], [2.747, 4.314, 15.815], [7.354, 3.045, 14.996], [7.829, 3.744, 11.923], [2.611, 1.376, 20.444], [10.202, 9.085, 17.402], [4.764, 6.019, 19.229], [9.74, 6.475, 15.734], [3.857, 3.355, 18.742], [0.388, 0.376, 15.76]]}, "run_times": ["melt and quench of 2 cells with the learned potential PET-MAD, 64 runs (171 atoms): 2,425 to 5,981 s each on 4 vCPUs (AMD EPYC, Intel Xeon).", "r²SCAN relaxation, 128 runs (171 atoms): 120 to 1,253 s each on 16 vCPUs (AMD EPYC, Intel Xeon).", "HSE06 single point, 4 runs (171 atoms): 640 to 1,909 s each on 16 vCPUs (AMD EPYC, Intel Xeon)."]}